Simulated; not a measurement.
{"formula": "Na6Sr3P4S16", "space_group": "R3m", "property": "refractive index and optical absorption", "method": {"name": "r²SCAN by independent particles, moved to HSE06's gap, without excitons, local fields, phonons or spin–orbit coupling", "program": "dft", "known_error": "In our tests on 54 crystals with direct gaps over 1.2 eV, it missed the refractive index measured below the gap by 3% on average, while Abbe numbers were about a quarter too high, and absorption near the edge was often only half the measured."}, "notes": ["The onsets share the error of HSE06's gap. In our tests on 150 semiconductors to which it gave 1 to 4 eV, HSE06 missed the measured gap by 0.3 eV on average, and was up to about 1 eV too narrow in ionic ones.", "Coordinates of k are in the reciprocal axes of the conventional cell.", "The remaining notes are on the crystal's structure and ground state.", "The gap in r²SCAN is typically 20 to 30% too narrow, by our tests."], "values": {"refractive_index_at_long_wavelengths": 2.08, "electronic_permittivity": 4.34, "refractive_index_at_589_nm": 2.15, "refractive_index_at_589_nm_by_polarisation": {"across c": 2.16, "along c": 2.14}, "birefringence_at_long_wavelengths": 0.013, "birefringence_at_589_nm": 0.014, "abbe_number": 22, "onset_of_direct_absorption_at_1_per_μm_eV": 3.93, "onset_above_band_gap_eV": 0.46, "onset_of_direct_absorption_at_10_per_μm_eV": 4.93, "direct_absorption_at_589_nm_per_μm": 0, "efficiency_of_an_ideal_solar_cell_0.5_μm_thick_by_direct_absorption_percent": 0.2}, "structure": {"cell": {"a": 19.463, "c": 6.143}, "sites": [["Na", "18c", 0.0239, 0.2409, 0], ["Sr", "9b", 0.2476, 0.7524, 0.1174], ["P", "3a", 0, 0, 0.8575], ["P", "9b", 0.1597, 0.8403, 0.4441], ["S", "3a", 0, 0, 0.5204], ["S", "9b", 0.0999, 0.9001, 0.3747], ["S", "9b", 0.1711, 0.8289, 0.7738], ["S", "9b", 0.2748, 0.7252, 0.6159], ["S", "18c", 0.0971, 0.3669, 0.3049]], "relaxed_in": "r²SCAN", "starting_structure": "a guess, made by putting other elements into another crystal's structure, and relaxing or resizing it with learned potentials"}, "ground_state": {"method": "r²SCAN", "program": "dft", "energy_above_hull_meV_per_atom": 3, "magnetic_order": "none"}, "notes_on_the_results": {"notes": ["Every transition is moved up by 0.70 eV, which makes the least direct gap 3.47 eV, as in HSE06. That is also its band gap.", "The transition across r²SCAN's least direct gap, at the zone-boundary point k = (0, 1, 0.5), is forbidden or nearly so: its Kane energy 2|p|²/m is under 0.01 eV. The first transition at that point whose mean Kane energy is 1 eV or more lies 1.70 eV higher.", "Direct absorption that is under 1 per μm, but can still matter in a thick piece, begins at the least direct gap of 3.47 eV.", "Some polarisation reaches 1 per μm at 3.82 eV, and at 4.08 eV all of them do, a spread of 0.25 eV. By axis, it is first reached at 3.82 eV across c and 4.08 eV along c.", "Up to 10 eV, the mean ε₂, smoothed by 0.1 eV, has peaks of 7.0 at 6.9 eV and 6.5 at 8.5 eV."]}, "run_times": {"this_property": ["HSE06 single point with band energies (29 atoms, 16 k-points, bands at 1 k-point): 80 s on 32 vCPUs (Intel Xeon).", "r²SCAN single point with independent-particle optics (29 atoms, 32 k-points, 239 bands, k·p interpolation between the k-points): 3.8 min on 4 vCPUs (Intel Xeon).", "r²SCAN single point with independent-particle optics (29 atoms, 32 k-points, 1 k-point for the optics, 71 empty bands): 66 s on 4 vCPUs (Intel Xeon).", "Together these used 62 vCPU-minutes."]}}